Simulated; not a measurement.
{"formula": "Ta4AuSiC2", "space_group": "P-6m2", "property": "relaxed structure and formation energy", "method": {"name": "r²SCAN", "program": "dft", "known_error": "On alloys and other crystals with few anions or none in our tests, it missed measured formation enthalpies by 0.05 eV per atom and volumes by 1.5% on average. Its competing phases and elements may have used any of our builds. Put on one zero, their energies agreed within 0.13 meV per atom in nine of ten, but about one magnetic run in fifty ended in another state."}, "notes": ["A learned potential took the relaxation's first steps, and DFT finished it. No distortion of lower symmetry was looked for, except any that an order of spins or orbitals brings, so the crystal may be unstable against one.", "The values with spin–orbit coupling rest on a further run, with no atom moved. All the others leave it out.", "The hull is built from a list of measured and predicted phases of these elements, in the same method. Most of those were relaxed by a learned potential and then loosely by DFT, which in a few left the potential's cell as it was.", "In our tests the cohesive energies of 22 transition metals missed by 0.4 eV per atom on average, and a compound carries its elements' errors in proportion.", "The states at the Fermi level are averaged over about 0.1 eV.", "A label such as Ta1 counts that element's sites, in the structure's order.", "Our list of phases has no other structure of this formula, so none was compared."], "structure": {"cell": {"a": 3.201, "c": 12.862}, "sites": [["Ta", "2g", 0, 0, 0.3545], ["Ta", "2h", "1/3", "2/3", 0.1717], ["Au", "1a", 0, 0, 0], ["Si", "1d", "1/3", "2/3", 0.5], ["C", "2i", "2/3", "1/3", 0.2602]], "relaxed_in": "r²SCAN", "before_relaxation": {"source": "a calculated one from the Open Quantum Materials Database", "space_group": "P-6m2", "cell": {"a": 3.201, "c": 13.047}, "sites": [["Ta", "2g", 0, 0, 0.3536], ["Ta", "2h", "1/3", "2/3", 0.1718], ["Au", "1a", 0, 0, 0], ["Si", "1d", "1/3", "2/3", 0.5], ["C", "2i", "2/3", "1/3", 0.2603]]}}, "values": {"formation_energy_eV_per_atom": -0.519, "energy_above_hull_meV_per_atom": 91, "cohesive_energy_eV_per_atom": 7.41, "band_gap_eV": 0.0, "states_at_fermi_level_per_eV_per_atom": 0.37, "unenhanced_sommerfeld_coefficient_mJ_per_K2_per_mol_of_atoms": 0.87, "density_g_per_cm3": 14.15, "volume_Å3_per_atom": 14.27, "magnetic_order": "none", "formation_energy_with_spin_orbit_eV_per_atom": -0.528, "band_gap_with_spin_orbit_eV": 0.0, "states_at_fermi_level_with_spin_orbit_per_eV_per_atom": 0.38, "dimensions_of_bonding": 3, "is_polar": false, "nearest_neighbours_Å": {"Ta–C": 2.17, "Ta–Si": 2.63, "Ta–Au": 2.88}, "neighbours": {"Ta1": "3 C at 2.21 Å, 3 Si at 2.63 Å and 9 Ta (3 at 2.99 and 6 at 3.20 Å)", "Ta2": "3 C at 2.17 Å, 3 Au at 2.88 Å and 9 Ta (3 at 2.99 and 6 at 3.20 Å)", "Au": "6 Ta at 2.88 Å and 6 Au at 3.20 Å [anticuboctahedron]", "Si": "6 Ta at 2.63 Å [trigonal prism]", "C": "6 Ta (3 at 2.17 and 3 at 2.21 Å) [CTa₆ octahedron, angles 86 to 95°]"}, "shortest_distances_of_other_pairs_Å": {"Si–Si": 3.2}, "lowest_mixture_of_other_formulas": [{"formula": "Ta6C5", "space_group": "P3_112", "share_of_atoms": 0.55, "formation_energy_eV_per_atom": -0.718, "structure_is_by_analogy": true}, {"formula": "Ta5Si3", "space_group": "I4/mcm", "share_of_atoms": 0.314, "formation_energy_eV_per_atom": -0.669, "structure_is_from": "the Materials Project"}, {"formula": "Au", "share_of_atoms": 0.125}, {"formula": "TaSi2", "space_group": "P6_422", "share_of_atoms": 0.011, "formation_energy_eV_per_atom": -0.46, "structure_is_from": "the Materials Project"}], "energy_above_that_mixture_meV_per_atom": 91}, "notes_on_the_results": {"notes": ["Through its 3 C, each Ta shares edges with 3 Ta, and corners with 9 Ta (Ta–C–Ta 93 to 178°). That count leaves out Au and Si.", "The formation energy is relative to bcc Ta, fcc Au, diamond Si and graphite.", "No lower state came from starting with parallel spins."]}, "run_times": {"relaxation_and_ground_state": ["The learned potential PET-MAD, first guess at the structure, which DFT may not use (8 atoms): 9 s on 4 vCPUs (AMD EPYC).", "r²SCAN single point, 5 runs (8 atoms): from 5 s (363 k-points, light settings) to 13 s (363 k-points, spin-polarised, light settings) on 4 vCPUs, summing to 47 s.", "r²SCAN relaxation (8 atoms, 432 k-points, 9 steps): 20 s on 4 vCPUs (AMD EPYC).", "r²SCAN single point with band energies (8 atoms, 432 k-points, bands at 150 k-points): 20 s on 4 vCPUs (Intel Xeon).", "r²SCAN single point with density of states (8 atoms, 243 k-points, 1,944-point k-mesh for the density of states): 31 s on 4 vCPUs (Intel Xeon).", "r²SCAN+SOC single point with density of states (8 atoms, 243 k-points, 1,944-point k-mesh for the density of states): 11 s on 16 vCPUs (AMD EPYC).", "Together these used 11 vCPU-minutes."]}}